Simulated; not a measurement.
{"formula": "Zr3N4", "space_group": "I-43d", "property": "point defect", "of": {"defect": "Al on Zr's site"}, "method": {"name": "r²SCAN supercell at one k-point, searched from several starting structures in PBEsol, corrected for its size, and set against HSE06's band edges", "program": "VASP 6.6.1, with our DFT code for the band edges and the permittivity, and pydefect 0.10.1 for the correction", "known_error": "Twenty-four acceptors' levels were 0.26 eV from measured ones on average, and mostly too deep; formation energies were 0.5 eV off for Schottky and Frenkel pairs, nearly all in halides, and a like calculation of neutral oxygen vacancies was 0.8 eV off."}, "notes": ["Charges from +1 to −1 were calculated, in a supercell of 56 atoms whose images lie 9.6 Å apart. There, at one mean-value k-point, away from Γ, VASP relaxed eight defect structures with PBEsol, and then, with r²SCAN, the best at each charge that the defect held. A relaxation stops, often at its first step in the second functional, once it is predicted to gain under 4 meV more in the first or 8 meV in the second, and that gain is counted. One that runs out of steps may have up to 50 meV left. The size correction (after Kumagai and Oba) uses a static permittivity of 44.", "The remaining notes are on the crystal's structure and ground state.", "The measured crystal that matches it was made under high pressure, and may be only metastable at normal pressure.", "A real form can lie above another if it is made at high pressure or temperature. DFT can also misrank two forms, as r²SCAN puts rutile above anatase, and hcp Co above bcc."], "caution": "Some of these results are doubtful; see the notes after them.", "structure": {"cell": {"a": 6.776}, "sites": [["Zr", "12a", 0.375, 0, 0.25], ["N", "16c", 0.0647, 0.0647, 0.0647]], "relaxed_in": "r²SCAN", "starting_structure": "a measured one from the Crystallography Open Database"}, "values": {"host_band_gap_eV": 1.56, "stable_charges": [1, -1], "transition_levels": [{"charges": "+1/-1", "above_valence_band_eV": 0.19, "below_conduction_band_eV": 1.37}], "formation_energy_with_fermi_level_at_valence_band_top_eV": {"+1": 2.81, "-1": 3.19}, "formation_energy_with_fermi_level_in_mid_gap_eV": 2.41, "growth_for_these_energies": {"chemical_potentials_from_elements_at_0_K_eV": {"Al": -3.26, "Zr": -4.15}, "in_equilibrium_with": ["the phases into which the crystal would decompose, in its place", "solid Zr₄N₅ from OQMD", "solid AlN from the Materials Project"]}}, "ground_state": {"method": "r²SCAN", "program": "our DFT code", "energy_above_hull_meV_per_atom": 61, "magnetic_order": "none"}, "notes_on_the_results": {"notes": ["Aligned by the mean electrostatic potential, HSE06's valence-band top lies 0.44 eV below r²SCAN's, and its conduction-band bottom 0.12 eV above r²SCAN's, whose gap is 1.01 eV with the supercell's settings. Unless it is said below, a deep level stays put while those edges move, so its depth changes by that edge's shift.", "The level (+1/−1) takes more than one electron at once (negative U), and there the charge 0 lies 0.19 eV higher by a hydrogen-like estimate.", "At a charge of −1, it has 8 N at 2.04 to 2.62 Å, where Zr had 8 N at 2.22 to 2.49 Å. At a charge of +1, it has 5 N at 1.91 to 2.14 Å, where Zr had 8 N at 2.22 to 2.49 Å (of which 3 N are now 2.46 to 2.99 Å away), and lies 0.4 Å off the site, and one N atom has moved 1.5 Å off its site.", "By these energies the crystal can't form from N₂ at 1000 K and 1 bar (−1.03 eV for N), so, of the growths that its competing phases allow, the one that needs the least of that gas is taken, whether or not it is the best. These energies put the crystal 32 meV per atom above its competing phases of other formulas, so it is taken as level with them, which narrows the chemical potentials' range or fixes them.", "The level (+1/−1) lies inside r²SCAN's own valence band, and would leave the gap if it moved with that edge to HSE06's. This Al has no valence electron left to give once the defect's charge is −1, so at +1 the further holes are on the host's atoms, some of which may have formed a new bond. Only the nearest neighbours are listed, so longer bonds may be left out.", "The remaining notes are on the crystal's structure and ground state.", "The crystal lies 61 meV per atom above another structure of this formula, one from the Materials Project in space group Pnma.", "At its size, the gap in r²SCAN is typically 20 to 40% too narrow, by our tests, and can be under half the real one."]}, "run_times": {"this_property": ["Our DFT code, r²SCAN single point (14 atoms, 4×4×4 k-mesh): 8 s on 4 vCPUs (AMD EPYC).", "Our DFT code, HSE06 single point with band energies (14 atoms, 5×5×5 k-mesh, bands at 1 k-point): 42 s on 16 vCPUs (AMD EPYC).", "Our DFT code, r²SCAN single point with band energies (14 atoms, 5×5×5 k-mesh, bands at 4 k-points): 7 s on 4 vCPUs (AMD EPYC).", "Our DFT code, r²SCAN DFPT Γ-point phonons, permittivity and Born charges with their ground state (14 atoms, 6×6×6 k-mesh, further k-points of its own for the field's response): 42 s on 16 vCPUs (AMD EPYC).", "pydefect, finite-size charge corrections, 7 runs: 2 to 3 s each on 4 vCPUs, summing to 16 s.", "Its runs, timed or not, include those on the perfect crystal, and any on an element, but not those behind its hull of competing phases."]}}